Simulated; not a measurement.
{"formula": "Ti3CTe3", "space_group": "P2_1/m", "property": "optical response and colour of a metal", "method": {"name": "r²SCAN", "program": "dft", "known_error": "In our tests on 21 metals, its reflectance near 633 nm missed the measured one by 4 percentage points in the median, but by 19 to 28 in copper, TiN and AuAl₂, and in an earlier test by 38 in VN."}, "notes": ["The spectrum is that of independent particles, without local fields or spin–orbit coupling. The free electrons' damping isn't calculated, but taken as 0.1 eV. The transitions between bands are smeared by 0.1 eV, and their lifetimes, which would smooth peaks and dips, are left out.", "A reflectance is a flat surface's at normal incidence, and the colour is that of its mirror reflection in daylight. They and ε are means over polarisations. The film is free-standing and has that mean ε, and the sunlight is AM1.5G. The sphere is far smaller than the wavelength, and a value for a range is a mean over photon energy.", "The lowest plasmon is taken as the first energy at which ε₁ rises through zero with an ε₂ under 2, or under 5 if that zero is sharp. The strongest peak of energy loss can lie far higher. Over 8 eV ε₁ often grazes zero, so the plasmon can be many eV wide, and another zero could have counted. Its energy hasn't been tested against measurement."], "caution": "Some of these results are doubtful; see the notes after them.", "values": {"unscreened_plasma_energy_of_free_electrons_eV": 2.1, "least_unscreened_plasma_energy_over_polarisations_eV": 0.44, "polarisation_of_plasmon_and_onset": "in the direction in which the crystal conducts best", "lowest_plasmon_eV": 18.45, "interband_onset_eV": null, "reflectance_percent": {"450 nm": 39, "550 nm": 38, "633 nm": 43, "650 nm": 44}, "permittivity_at_633_nm": {"ε1": 4.7, "ε2": 13}, "interband_ε2": {"0.5 eV": 27, "0.75 eV": 16, "1 eV": 13, "1.25 eV": 19, "1.5 eV": 17, "2 eV": 13, "3 eV": 11, "5 eV": 8.3}, "colour_CIELAB": {"L*": 69, "a*": 4, "b*": 0, "C*": 4}, "sunlight_absorbed_by_an_opaque_piece_percent": 54, "daylight_through_a_10_nm_film_percent": 36, "width_of_hyperbolic_range_eV": 0.34, "absorption_of_a_small_sphere_in_water_um2_per_um3": {"400 to 700 nm": 14, "700 to 1350 nm": 6.1}, "mean_interband_ε2_from_800_to_2500_nm": 18}, "structure": {"cell": {"a": 7.725, "b": 3.451, "c": 11.161, "beta": 92.56}, "sites": [["Ti", "2e", 0.0843, 0.25, 0.4099], ["Ti", "2e", 0.1115, 0.25, 0.7908], ["Ti", "2e", 0.716, 0.25, 0.3895], ["C", "2e", 0.1102, 0.25, 0.6041], ["Te", "2e", 0.1366, 0.25, 0.1489], ["Te", "2e", 0.6234, 0.25, 0.6165], ["Te", "2e", 0.6273, 0.25, 0.1454]], "relaxed_in": "r²SCAN", "starting_structure": "a guess, made by putting other elements into a known structure and scaling its cell"}, "ground_state": {"method": "r²SCAN", "program": "dft", "energy_above_hull_meV_per_atom": 87, "magnetic_order": "none"}, "notes_on_the_results": {"notes": ["The free electrons' plasma energy is 2.10 eV (3.5 along b, 0.9 perpendicular to the bc plane and 0.4 along c). The plasmon is given for light polarised in the direction in which the crystal conducts best. That polarisation's ε₁ first rises through zero at 1.23 eV, but with an ε₂ of 12 that is too damped to count as a plasmon. The lowest zero that is sharp, or has little loss, is the plasmon at 18.45 eV.", "Up to 8 eV, the mean ε₂ of the transitions between bands has a local peak of 19 at 1.3 eV. For light polarised in the direction in which the crystal conducts best, the ε₂ of the transitions between bands is already over 1 at 0.3 eV, the lowest energy that is looked at, so no onset is given. A clear window, in which it stays under 1 just above the plasmon, is looked for only where the plasmon lies under 5 eV.", "At 633 nm, depending on the polarisation, the reflectance runs from 41 to 46%, a contrast of 6 points by the unrounded values.", "The absorption of a small sphere of it in water has no strong, clear peak between 0.5 and 5 eV, but rises to 53 μm² per μm³ by 5 eV. The sphere's plasmon needs ε₁ near −3.5 and a small ε₂.", "From 0.67 eV to 1.01 eV the crystal is hyperbolic: ε₁ is negative for one polarisation and positive for another, and in both larger in size than ε₂. The loss matters least at 0.84 eV, where ε is −26 + 17i along b and 20 + 9.3i at 41° from c. Its lower end is set by the negative ε₁, and just beyond it ε is −43 + 44i along b. Its upper end is set by the negative ε₁, and just beyond it ε is −9.7 + 10i along b.", "Local fields would change ε most for light polarised perpendicular to its layers. Its free electrons move almost only along one direction. Such a metal often opens a gap by a Peierls distortion, which needs a larger cell or less symmetry than the relaxation allows.", "The remaining notes are on the crystal's structure and ground state.", "The crystal's relaxation moved far from the starting structure."]}, "run_times": {"this_property": ["r²SCAN single point with independent-particle optics (14 atoms, 216 k-points, 108-point k-mesh for the optics, 204 bands, k·p interpolation between the k-points): 94 s on 16 vCPUs (Intel Xeon)."]}}